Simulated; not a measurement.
{"formula": "Y3Ga5O12", "space_group": "Ia-3d", "property": "relaxed structure and ground state", "method": {"name": "r²SCAN+rVV10", "program": "dft", "in_general": "The crystal is relaxed with density functional theory in a plane-wave PAW code, using r²SCAN+rVV10, with spin. That is r²SCAN, a meta-GGA functional, with the nonlocal rVV10 term for dispersion forces. DFT starts from a learned potential's guess (PET-MAD or PET-OMat) where that lies near the starting structure, and from the starting structure too where the guess goes far. A few collinear magnetic orders are tried wherever a moment survives, and the relaxation keeps the starting symmetry unless such an order lowers it. All this is at 0 K, for perfectly ordered crystals, without zero-point energy, spin–orbit coupling or a Hubbard U."}, "values": {"volume_Å3_per_atom": 11.49, "density_g_per_cm3": 5.83, "formation_energy_eV_per_atom": -2.882, "cohesive_energy_eV_per_atom": 6.0, "band_gap_eV": 4.27, "least_direct_gap_eV": 4.27, "magnetic_order": "none"}, "structure": {"cell": {"a": 12.25}, "sites": [["Y", "24c", 0.125, 0, 0.25], ["Ga", "16a", 0, 0, 0], ["Ga", "24d", 0.375, 0, 0.25], ["O", "96h", 0.0277, 0.0556, 0.6498]], "relaxed_in": "r²SCAN+rVV10", "starting_structure": "a measured one from the Crystallography Open Database", "before_relaxation": {"space_group": "Ia-3d", "cell": {"a": 12.273}, "sites": [["Y", "24c", 0.125, 0, 0.25], ["Ga", "16a", 0, 0, 0], ["Ga", "24d", 0.375, 0, 0.25], ["O", "96h", 0.0274, 0.0546, 0.6493]]}}, "measured": ["Measured at an unlisted temperature: a = 12.273 Å (Nakatsuka et al., Acta Crystallographica B, 1995; COD 2101373). The relaxed volume is 0.6% smaller. In the measured cell, the relaxed fractional coordinates put every atom within 0.02 Å of its measured place."], "notes_on_the_results": {"notes": ["Relaxed Y₃Ga₅O₁₂: space group Ia-3d, 80 atoms in the primitive cell, 11.49 Å³ per atom, 5.83 g/cm³", "Neighbours: Y has 8 O (4 at 2.34 and 4 at 2.42 Å). Ga1 has 6 O at 1.99 Å [GaO₆ octahedron, angles 84 to 96°]. Ga2 has 4 O at 1.84 Å [GaO₄ tetrahedron, angles 99 to 115°]. O has 2 Ga at 1.84 and 1.99 Å (127° apart) and 2 Y at 2.34 and 2.42 Å. The shortest Y–Ga distance is 3.06 Å, Ga–Ga 3.42 Å and Y–Y 3.75 Å.", "Formation energy: −2.882 eV per atom, from hcp Y (space group P6_3/mmc, ferromagnetic in r²SCAN+rVV10, unlike the real metal; the moments lower it by about 40 meV per atom), α-Ga (space group Cmce) and O₂ molecules.", "Magnetism: no moments survive from a start with parallel spins.", "Band gap (r²SCAN+rVV10): 4.27 eV, direct, at Γ."]}, "run_times": {"this_calculation": ["The learned potential PET-MAD, first guess at the structure, which DFT may not use (80 atoms): 13 s on 4 vCPUs (AMD EPYC).", "r²SCAN+rVV10 single point, 2 runs (80 atoms): 36 s (4×4×4 k-mesh) and 71 s (3×3×3 k-mesh, spin-polarised) on 16 vCPUs.", "r²SCAN+rVV10 relaxation (80 atoms, 3×3×3 k-mesh, 4 steps): 60 s on 16 vCPUs (AMD EPYC).", "r²SCAN+rVV10 single point with band energies, 2 runs (80 atoms, 3×3×3 k-mesh): 19 s (bands at 2 k-points) and 25 s (bands at 8 k-points) on 16 vCPUs (AMD EPYC).", "Together these used 57 vCPU-minutes."]}}